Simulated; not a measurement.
{"formula": "Tl2Ta2(HP5O16)(PO4)2", "space_group": "P2_1/m", "property": "spin–orbit splittings at the band edges", "method": {"name": "r²SCAN with spin–orbit coupling", "program": "dft", "known_error": "In our tests on 11 semiconductors with no atom heavier than tellurium, r²SCAN's split-off energies were typically 5% under the measured ones (in Carrier and Wei, arXiv:cond-mat/0403409), while its gaps are usually too narrow, and its spin splittings have had only one test against measurement (Sakano et al., arXiv:1205.3005)."}, "notes": ["The bands, and so the gap, were made self-consistent with spin–orbit coupling, with no atom moved.", "The crystal has an inversion, which with time reversal keeps every level twofold, so no band's spins are split.", "Coordinates of k are in the reciprocal axes of the conventional cell.", "The remaining notes are on the crystal's structure and ground state.", "In a wide-gap oxide of Ti, V, Nb, Ta, Mo or W, the gap in r²SCAN is typically 0 to 15% below the measured edge of absorption, by our tests."], "values": {"r²SCAN_gap_without_the_coupling_eV": 3.51, "r²SCAN_gap_with_the_coupling_eV": 3.42, "valence_top_at": "near k = (0.42, 0, −0.08)", "conduction_bottom_at": "Γ", "valence_spin_splitting_meV": 0, "valence_spin_splitting_coefficient_α_eV_Å": 0, "conduction_spin_splitting_meV": 0, "conduction_spin_splitting_coefficient_α_eV_Å": 0}, "structure": {"cell": {"a": 5.158, "b": 18.541, "c": 10.834, "beta": 95.78}, "sites": [["Tl", "2e", 0.1781, 0.25, 0.225], ["Tl", "2e", 0.7328, 0.25, 0.4788], ["Ta", "4f", 0.1943, 0.5237, 0.3043], ["H", "2e", 0.1789, 0.25, 0.7724], ["P", "2e", 0.6138, 0.25, 0.8297], ["P", "4f", 0.175, 0.6262, 0.0346], ["P", "4f", 0.2672, 0.0978, 0.5441], ["P", "4f", 0.3368, 0.5849, 0.7985], ["O", "2e", 0.3571, 0.25, 0.745], ["O", "2e", 0.8457, 0.25, 0.7608], ["O", "4f", 0.0203, 0.0936, 0.6151], ["O", "4f", 0.0624, 0.1598, 0.0243], ["O", "4f", 0.1155, 0.5343, 0.7451], ["O", "4f", 0.1459, 0.578, 0.1466], ["O", "4f", 0.2512, 0.0303, 0.4574], ["O", "4f", 0.2926, 0.1662, 0.4773], ["O", "4f", 0.3123, 0.6604, 0.7568], ["O", "4f", 0.3292, 0.5774, 0.9467], ["O", "4f", 0.3998, 0.6831, 0.0801], ["O", "4f", 0.4065, 0.0469, 0.2215], ["O", "4f", 0.4995, 0.0818, 0.6442]], "relaxed_in": "r²SCAN", "starting_structure": "a calculated one from the Materials Project"}, "ground_state": {"method": "r²SCAN", "program": "dft", "energy_above_hull_meV_per_atom": 0, "magnetic_order": "none"}, "notes_on_the_results": {"notes": ["Without the coupling, neither edge is a threefold level that lies clear of the other bands, so no split-off energy is given."]}, "run_times": {"this_property": ["r²SCAN+SOC single point with band energies (72 atoms, 10 k-points, with a search for the band edges over many further k-points): 74 s on 16 vCPUs (AMD EPYC)."]}}